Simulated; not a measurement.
{"formula": "MnH2Cl4", "space_group": "C2/m", "property": "electric field gradients and quadrupole couplings", "method": {"name": "r²SCAN+U+rVV10 (U = 1.7 eV on Mn)", "program": "dft", "known_error": "In our tests on 74 crystals, none a known magnet or with a U, 83 quadrupole couplings lay typically 10% from the measured ones, but small ones can be far off, and in four salts with nearly degenerate d orbitals Fe's Mössbauer splittings were mostly 1.6 to 3 times too large."}, "notes": ["The gradients are for atoms at rest. Vzz is the tensor's principal value of largest size. A coupling is the size of eQVzz/h, for the isotope's tabulated quadrupole moment Q (Stone, IAEA, INDC(NDS)-0833, 2021). A site's number counts its element's sites in the structure's order.", "The gradients are those of the magnetic state, whose order, uneven filling of the orbitals or slight distortion can give a site a gradient or an asymmetry that the structure's symmetry forbids. Where it makes a site's atoms differ, the largest is given. An NQR line leaves out the hyperfine field of that order, which would split it.", "Our tests had no ²H.", "The remaining notes are on the crystal's structure and ground state.", "In our tests on five chlorides and bromides, the gap in r²SCAN with a U was up to 1.5 eV too narrow.", "r²SCAN+U+rVV10 can choose the wrong magnetic order, or give one to a crystal that really has none."], "caution": "The crystal's structure or ground state is in some doubt; see the notes after the results.", "structure": {"cell": {"a": 11.621, "b": 3.688, "c": 6.47, "beta": 94.22}, "sites": [["Mn", "2a", 0, 0, 0], ["H", "4i", 0.2294, 0, 0.2711], ["Cl", "4i", 0.129, 0, 0.3563], ["Cl", "4i", 0.3804, 0, 0.1324]], "relaxed_in": "r²SCAN+U+rVV10 (U = 1.7 eV on Mn)", "starting_structure": "a calculated one from the Alexandria database"}, "values": {"sites": {"Mn": {"Vzz_1e21_V_per_m2": 3.62, "asymmetry": 0.37, "isotope": "55Mn", "quadrupole_coupling_size_MHz": 28.9, "highest_NQR_line_MHz": 8.45}, "H": {"Vzz_1e21_V_per_m2": 1.81, "asymmetry": 0.03, "isotope": "2H", "quadrupole_coupling_size_MHz": 0.125, "highest_NQR_line_MHz": 0.095}, "Cl1": {"Vzz_1e21_V_per_m2": 25.1, "asymmetry": 0.39, "Vzz_axis": "towards a neighbouring H", "isotope": "35Cl", "quadrupole_coupling_size_MHz": 49.5, "highest_NQR_line_MHz": 25.4}, "Cl2": {"Vzz_1e21_V_per_m2": -8.59, "asymmetry": 0.2, "Vzz_axis": "at 88° to the line to its nearest atom, an H", "isotope": "35Cl", "quadrupole_coupling_size_MHz": 17.0, "highest_NQR_line_MHz": 8.54}}}, "ground_state": {"method": "r²SCAN+U+rVV10", "program": "dft", "energy_above_hull_meV_per_atom": 24, "magnetic_order": "antiferromagnetic", "kind_of_order_is_decided_in_this_method": false}, "notes_on_the_results": {"notes": ["By Löwdin's projections, Cl1's p orbital along the axis of Vzz holds 1.45 electrons, and the two across it 1.95 each on average; Cl2's p orbital along the axis of Vzz holds 1.97 electrons, and the two across it 1.83 each on average. These counts move charge from anions to cations, so they compare only between sites with like neighbours, and to about 0.03 electron. In our tests such counts followed large changes of a gradient, but not always those of about 10%.", "The remaining notes are on the crystal's structure and ground state.", "The crystal's relaxation moved far from the starting structure.", "The crystal's relaxation began in space group P-1 with 7 atoms in the primitive cell, and ended within 0.03 Å of the higher symmetry of space group C2/m.", "The magnetic order is undecided, since the lowest states are too close to rank with confidence.", "The gap depends on the order: in r²SCAN+U+rVV10 and on the same k-points, another state, with a net moment of 5.0 μB per formula unit, has a gap that is 0.17 eV narrower."]}, "run_times": {"this_property": ["r²SCAN+U+rVV10 single point with electric field gradients (14 atoms, 150 k-points, spin-polarised): 37 s on 16 vCPUs (Intel Xeon).", "r²SCAN+U+rVV10 single point (14 atoms, 150 k-points, spin-polarised): 47 s on 16 vCPUs (Intel Xeon).", "Together these used 22 vCPU-minutes."]}}